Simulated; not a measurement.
{"formula": "Bi2Mo3O12", "space_group": "P2_1/c", "property": "point defect", "of": {"defect": "Pb on Bi's site", "site": ["Bi", "4e", 0.09, 0.1294, 0.4181]}, "method": {"name": "HSE06 supercell at one k-point, with the atoms held where r²SCAN left them after a search in PBEsol, and corrected for its size", "program": "VASP 6.6.1, with our DFT code for the band gap and the permittivities, and pydefect 0.10.1 for the correction", "known_error": "Only two deep acceptors' levels were checked, which were 0.06 and 0.13 eV deeper than measured."}, "notes": ["Spin–orbit coupling is left out, and could move a level in the 6p shell of Pb by half an eV or more, though hardly one in its 6s shell.", "Only the nearest neighbours are listed, so longer bonds may be left out.", "In such a compound of Bi and Mo, HSE06's gap may be too wide as well as too narrow, and the levels' depths err with it.", "The remaining notes are on the crystal's structure and ground state.", "With spin–orbit coupling a gap in r²SCAN is usually too narrow, so it needn't be nearer the real one than the gap without."], "caution": "Some of these results are doubtful; see the notes after them.", "values": {"host_band_gap_eV": 3.68, "stable_charges": [1, -1], "transition_levels": [{"charges": "+1/-1", "above_valence_band_eV": 0.84, "below_conduction_band_eV": 2.84}]}, "structure": {"cell": {"a": 7.709, "b": 11.463, "c": 11.951, "beta": 114.61}, "sites": [["Bi", "4e", 0.09, 0.1294, 0.4181], ["Bi", "4e", 0.2634, 0.6329, 0.7562], ["Mo", "4e", 0.0435, 0.6139, 0.4191], ["Mo", "4e", 0.2601, 0.1321, 0.8006], ["Mo", "4e", 0.4241, 0.6501, 0.1073], ["O", "4e", 0.0444, 0.2087, 0.8007], ["O", "4e", 0.0606, 0.0542, 0.2394], ["O", "4e", 0.1276, 0.2108, 0.0783], ["O", "4e", 0.1345, 0.5493, 0.5777], ["O", "4e", 0.1564, 0.0584, 0.6603], ["O", "4e", 0.2219, 0.6962, 0.1489], ["O", "4e", 0.2319, 0.7043, 0.4328], ["O", "4e", 0.2962, 0.5606, 0.9791], ["O", "4e", 0.3035, 0.0289, 0.9111], ["O", "4e", 0.3754, 0.2069, 0.4284], ["O", "4e", 0.4568, 0.0503, 0.2799], ["O", "4e", 0.4881, 0.185, 0.7973]], "relaxed_in": "r²SCAN", "starting_structure": "a calculated one from the Materials Project"}, "ground_state": {"method": "r²SCAN", "program": "our DFT code", "energy_above_hull_meV_per_atom": 0, "magnetic_order": "none"}, "notes_on_the_results": {"notes": ["Charges from +1 to −1 were calculated, in a supercell of 136 atoms whose images lie 12.0 Å apart. There, at one mean-value k-point, away from Γ, VASP relaxed eight defect structures with PBEsol, and then, with r²SCAN, the best at each charge that the defect held. A relaxation stops, often at its first step in the second functional, once it is predicted to gain under 4 meV more in the first or 8 meV in the second, and that gain is counted. One that runs out of steps may have up to 50 meV left. The size correction (after Kumagai and Oba) uses a static permittivity of 18 to 37 by axis. Of two sites it is on the one that is lowest at a charge of −1, by 0.09 eV in PBEsol. Its other charges were started only there, and on another site its levels may differ.", "VASP then ran HSE06 on four of the defect's structures and on the perfect cell, with the atoms held. Those are the states that were stable in r²SCAN or might become so, and the hybrid hasn't tested any other charge. The valence-band top is the perfect cell's highest level, moved by r²SCAN's step from its k-point to the true top, and the gap of 3.7 eV is HSE06's by our DFT code. These values leave out spin–orbit coupling, which narrows the ground state's gap by 0.17 eV.", "As the Fermi level rises through the gap, the defect's charge goes from +1 to −1. (+1/−1) lies 0.84 eV above the valence-band top and 2.84 eV below the conduction-band bottom. It takes more than one electron at once (negative U), and there the charge 0 lies 0.15 eV higher.", "Counting from the valence-band top, the study from r²SCAN's energies, in the same gap, has (+1/−1) at 0.93 eV.", "At a charge of −1, it has 8 O at 2.43 to 2.81 Å, where Bi had 8 O at 2.23 to 2.84 Å. At a charge of +1, it has 7 O at 2.23 to 2.61 Å, where Bi had 6 O at 2.23 to 2.61 Å.", "At a charge of +1, HSE06 leaves a force of 0.8 eV/Å, net of any in the perfect cell, on an atom, so that state might gain up to some tenths of an eV by relaxing.", "Another form of this crystal is 1 meV per atom lower, so this one may be unstable to a distortion that this supercell can't hold.", "The remaining notes are on the crystal's structure and ground state.", "The ground state's band edges weren't searched for again with spin–orbit coupling, so its gap with that may be too wide.", "Without spin–orbit coupling, a wide gap in r²SCAN of an oxide of Bi is typically within about 10% of the measured edge of absorption."]}, "run_times": {"this_property": ["Our DFT code, r²SCAN single point (68 atoms, 12 k-points): 19 s on 16 vCPUs (AMD EPYC).", "Our DFT code, HSE06 single point with band energies (68 atoms, 6 k-points, bands at 3 k-points): 7.0 min on 32 vCPUs (AMD EPYC).", "Our DFT code, r²SCAN single point with band energies (68 atoms, 24 k-points, bands at 4 k-points): 31 s on 16 vCPUs (AMD EPYC).", "Our DFT code, r²SCAN DFPT Γ-point phonons, permittivity and Born charges with their ground state (68 atoms, 20 k-points, further k-points of its own for the field's response): 13 min on 16 vCPUs (AMD EPYC).", "pydefect, finite-size charge corrections, 16 runs: 2 to 5 s each on 4 vCPUs, summing to 53 s.", "Its runs, timed or not, include those on the perfect crystal, and the semilocal search for the defect's structures."]}}